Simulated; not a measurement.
{"material": "amorphous B₄₇N₃₀H₂₃ at 2.021 g/cm³", "family": "covalent amorphous films", "design": {"base": "B", "second": "H", "second_percent": 23, "third": "N", "third_percent": 30, "fourth": null, "fourth_percent": 0, "packing": 71}, "nominal_atomic_percent": {"B": 47.0, "H": 23.0, "N": 30.0}, "method": "One cell of this glass, which learned potentials quenched from the melt and DFT then relaxed. One cell's values scatter about the glass's. Springs hindered gas molecules from forming while it was hot, and where there is Si they also hinder any O from bonding to C or H. The density is an input. So fast a quench leaves far more dangling bonds than a real film has, and the composition may really crystallise or unmix. VASP then calculated the cells in r²SCAN+rVV10 at one k-point, without spin. A cell counts as relaxed if no force is over 0.15 eV/Å. A learned potential proposes how the ions follow a strain or a field, and directions in which it slides are pinned. That can leave one cell's modulus a fifth too high. The moduli are Voigt's averages, an upper bound. Neighbours are counted within 0.4 Å of the sum of their covalent radii but not across four-membered rings, and their means are over the atoms other than hydrogen. The mean bond length averages each kind of bond's median, and leaves out bonds to hydrogen. The formation energy is from the elements' crystals and molecules, whose runs had their own cutoff and k-meshes, with no correction. The electrons' responses are plain r²SCAN's. The spectrum is of independent electrons on a finer mesh, with the empty bands raised by HSE06's shift. The index is at 633 nm, from ε∞ in a finite field, with that spectrum's dispersion. A defect's absorption can pull a cell's index below √ε∞.", "check_against_measurements": {"summary": "Against measurements on deposited films, at their measured densities, this method's mean error, and its root-mean-square error in a change, were: Young's modulus 15% high and 31% (9 cases, and 4 with no value); index 31% high and 76% (10 cases, and 7 with no value); dielectric constant κ 4% low and 23% (13 cases, and 1 with no value). Over amorphous materials of all sorts, they were 1% high and 2% for 50 bond lengths, and 1% high and 13% for 53 coordination numbers. The index did no better than predicting no change. No formation energy or thermal conductivity was compared.", "properties": {"Young's modulus": {"bar": "missed, with an error in a change of 31%, against a bar of 22% and 143% for predicting no change", "least_change_taken_as_resolved": "37%"}, "dielectric constant κ": {"bar": "missed, with an error in a change of 23%, against a bar of 15% and 40% for predicting no change", "least_change_taken_as_resolved": "27%"}, "mean bond length": {"bar": "missed, with an error in a change of 2.7% among films, against a bar of 2% and 22% for predicting no change", "least_change_taken_as_resolved": "4%"}, "mean coordination number": {"bar": "missed, with an error in a change of 13% (15% among films), against a bar of 10% and 69% for predicting no change", "least_change_taken_as_resolved": "17%"}}, "failed": {"refractive index": "an error in a change of 76%, against a bar of 3.5% and 18% for predicting no change"}}, "atoms_in_the_cell": {"B": 56, "H": 28, "N": 36}, "density_g_per_cm3": 2.021, "youngs_modulus_gpa": 156.72, "mean_coordination": 3.859, "mean_bond_length_angstrom": 1.564, "formation_energy_ev_per_atom": -0.625, "pressure_gpa": 6.839, "bulk_modulus_gpa": 109.502, "shear_modulus_gpa": 62.118, "hse06_gap_between_levels_at_gamma_ev": 0.704, "failures": ["It gave no response to a field. Its ε∞ was very uneven or far too large, as a level in the gap can make it, and is left out."], "structure_from_the_learned_potential": {"cubic_cell_side_angstrom": 9.778, "positions_angstrom": {"B": [[3.912, 2.464, 4.241], [0.212, 0.708, 5.619], [2.288, 1.124, 0.292], [2.697, 4.129, 2.908], [8.458, 4.62, 7.151], [1.468, 2.449, 4.341], [0.263, 4.043, 2.779], [2.045, 7.853, 6.294], [2.864, 2.681, 9.469], [0.743, 8.261, 7.196], [2.841, 5.838, 8.936], [6.357, 2.453, 4.087], [6.543, 0.797, 0.619], [8.577, 9.583, 7.3], [7.438, 2.324, 0.209], [1.502, 5.419, 1.159], [3.29, 8.436, 2.539], [7.51, 0.766, 5.328], [6.04, 0.056, 8.831], [2.839, 5.566, 5.534], [6.187, 8.702, 6.478], [2.738, 0.62, 5.654], [8.835, 5.593, 1.225], [5.108, 0.512, 4.963], [3.952, 5.549, 1.289], [7.61, 4.179, 2.866], [6.396, 5.764, 1.435], [0.979, 9.369, 1.702], [6.56, 1.085, 7.581], [4.618, 2.56, 9.197], [3.797, 1.79, 0.889], [5.155, 4.254, 2.987], [6.266, 7.04, 7.074], [2.096, 1.535, 8.387], [1.484, 8.839, 4.096], [5.581, 8.423, 3.788], [2.565, 9.699, 8.845], [4.236, 9.384, 8.485], [0.28, 5.456, 5.216], [1.199, 4.822, 7.231], [5.766, 2.33, 0.647], [6.22, 3.383, 9.257], [3.541, 2.401, 7.839], [3.282, 0.679, 7.379], [5.597, 8.386, 8.11], [7.566, 0.894, 9.015], [4.187, 6.016, 6.829], [5.201, 6.303, 9.115], [4.883, 1.225, 7.963], [4.954, 0.936, 9.764], [9.386, 8.691, 9.364], [3.78, 8.071, 5.101], [7.261, 2.528, 8.157], [0.573, 6.42, 8.974], [3.617, 9.778, 0.431], [8.807, 2.379, 4.098]], "H": [[6.343, 4.545, 9.184], [8.331, 5.315, 8.113], [1.878, 8.77, 8.856], [5.65, 6.064, 5.307], [8.346, 2.715, 0.861], [7.16, 6.95, 4.098], [2.235, 3.621, 9.757], [4.112, 6.704, 3.453], [3.217, 5.464, 4.425], [0.317, 8.803, 4.311], [0.229, 1.367, 0.807], [5.507, 9.392, 3.095], [3.497, 3.216, 6.986], [1.007, 1.786, 7.997], [7.118, 7.646, 6.3], [7.516, 6.792, 0.059], [0.892, 7.32, 5.951], [7.988, 5.416, 5.289], [6.814, 0.13, 1.557], [0.421, 3.976, 7.553], [8.327, 2.761, 6.39], [7.361, 7.885, 2.76], [0.123, 7.637, 1.27], [4.831, 8.289, 1.214], [1.252, 1.683, 2.059], [3.67, 4.873, 6.223], [0.319, 6.014, 4.16], [3.872, 1.981, 2.048]], "N": [[8.792, 1.247, 4.988], [7.629, 6.247, 0.921], [5.166, 6.069, 0.768], [5.134, 3.123, 3.858], [1.083, 1.05, 1.275], [8.602, 9.668, 8.729], [1.491, 4.569, 2.303], [6.897, 7.811, 3.652], [6.337, 1.185, 4.701], [4.097, 7.712, 3.608], [3.261, 6.99, 6.075], [3.891, 1.184, 4.852], [3.923, 4.722, 2.452], [6.386, 4.839, 2.546], [2.676, 3.067, 3.876], [1.619, 5.738, 8.218], [7.6, 3.016, 3.695], [5.571, 6.034, 6.311], [0.046, 8.613, 1.003], [0.286, 5.851, 0.519], [8.064, 3.27, 7.218], [2.745, 5.833, 0.597], [7.286, 0.077, 6.596], [1.5, 5.019, 5.858], [5.184, 8.843, 5.321], [1.445, 1.355, 5.283], [2.468, 8.883, 5.204], [8.837, 4.633, 2.305], [6.263, 7.051, 8.511], [3.917, 8.692, 1.349], [1.916, 8.879, 2.749], [0.137, 7.664, 8.454], [0.267, 2.928, 3.692], [8.808, 5.215, 5.838], [4.087, 5.906, 8.297], [0.011, 9.402, 6.593]]}}, "structure_relaxed_by_dft": {"cubic_cell_side_angstrom": 9.778, "positions_angstrom": {"B": [[3.877, 2.399, 4.198], [0.184, 0.652, 5.59], [2.257, 1.146, 0.308], [2.661, 4.097, 2.92], [8.719, 4.601, 7.041], [1.442, 2.403, 4.343], [0.23, 4.037, 2.824], [2.114, 7.898, 6.378], [2.746, 2.704, 9.385], [0.756, 8.264, 7.223], [2.773, 5.872, 8.986], [6.326, 2.382, 4.01], [6.592, 1.06, 0.596], [8.531, 9.502, 7.26], [7.5, 2.499, 9.703], [1.453, 5.435, 1.214], [3.345, 8.484, 2.571], [7.489, 0.698, 5.256], [5.964, 0.231, 8.839], [2.977, 5.534, 5.612], [6.04, 8.83, 6.522], [2.719, 0.553, 5.639], [8.802, 5.593, 1.277], [5.083, 0.466, 4.911], [3.89, 5.582, 1.341], [7.583, 4.147, 2.874], [6.354, 5.758, 1.455], [0.971, 9.33, 1.707], [6.507, 1.116, 7.483], [4.548, 2.672, 9.109], [3.706, 1.911, 0.815], [5.114, 4.196, 2.952], [6.533, 6.815, 7.213], [2.034, 1.441, 8.369], [1.479, 8.772, 4.065], [5.658, 8.185, 3.786], [2.608, 9.623, 8.941], [4.283, 9.487, 8.577], [0.444, 5.555, 5.173], [1.191, 4.902, 7.166], [5.875, 2.599, 0.522], [6.127, 3.578, 9.092], [3.449, 2.382, 7.768], [3.241, 0.589, 7.395], [5.618, 8.423, 8.115], [7.573, 0.92, 8.941], [4.226, 6.039, 6.923], [5.106, 6.419, 9.227], [4.834, 1.283, 7.922], [4.966, 1.14, 0.007], [9.362, 8.706, 9.377], [3.791, 8.048, 5.103], [7.316, 2.524, 7.942], [0.505, 6.406, 9.013], [3.674, 0.139, 0.511], [8.786, 2.319, 4.074]], "H": [[6.283, 4.655, 8.668], [8.546, 5.256, 8.055], [1.998, 8.638, 9.093], [5.843, 5.775, 5.523], [8.424, 2.923, 0.553], [6.706, 6.325, 3.898], [2.06, 3.628, 9.614], [4.033, 6.671, 3.459], [3.508, 5.345, 4.575], [0.307, 8.705, 4.259], [0.204, 1.359, 0.874], [5.862, 9.125, 3.093], [3.322, 3.121, 6.853], [0.944, 1.658, 7.95], [7.576, 7.205, 6.763], [7.514, 6.814, 0.118], [0.913, 7.299, 6.148], [8.187, 5.857, 5.363], [6.888, 0.459, 1.581], [0.255, 4.093, 7.379], [7.735, 3.137, 6.026], [7.55, 7.547, 3.227], [0.051, 7.638, 1.268], [5.014, 8.593, 1.418], [1.239, 1.641, 2.116], [3.75, 4.861, 6.418], [0.563, 6.224, 4.186], [3.926, 2.23, 1.921]], "N": [[8.767, 1.162, 4.924], [7.588, 6.221, 0.942], [5.112, 6.123, 0.849], [5.1, 3.05, 3.796], [1.075, 1.033, 1.307], [8.577, 9.669, 8.696], [1.453, 4.569, 2.347], [6.823, 7.327, 3.896], [6.318, 1.111, 4.612], [4.14, 7.677, 3.619], [3.315, 6.995, 6.121], [3.864, 1.115, 4.801], [3.881, 4.711, 2.47], [6.347, 4.778, 2.524], [2.647, 3.018, 3.861], [1.539, 5.675, 8.274], [7.575, 2.963, 3.67], [5.645, 6.006, 6.483], [9.747, 8.629, 1.037], [0.242, 5.869, 0.581], [7.992, 3.341, 6.983], [2.684, 5.88, 0.651], [7.234, 0.004, 6.525], [1.618, 4.996, 5.829], [5.14, 8.84, 5.372], [1.422, 1.293, 5.265], [2.45, 8.818, 5.181], [8.807, 4.645, 2.366], [6.168, 7.176, 8.594], [4.056, 8.909, 1.482], [1.928, 8.816, 2.721], [0.137, 7.676, 8.489], [0.24, 2.901, 3.709], [8.949, 5.309, 5.742], [4.036, 5.991, 8.384], [9.745, 9.353, 6.566]]}}, "run_times": ["melt and quenches on learned NEPs in LAMMPS, and an anneal on PET-MAD-S 1.6, 6 runs (118 to 120 atoms): 6,393 to 8,726 s each on 4 vCPUs (AMD EPYC).", "r²SCAN+rVV10 relaxation in VASP, 6 runs (118 to 120 atoms): 464 to 936 s each on 16 vCPUs (AMD EPYC, Intel Xeon).", "r²SCAN response to a field in VASP, 4 runs (118 to 120 atoms): 754 to 1,521 s each on 16 vCPUs (AMD EPYC, Intel Xeon).", "r²SCAN+rVV10 force constants in VASP, 4 runs (118 to 120 atoms): 390 to 801 s each on 16 vCPUs (AMD EPYC, Intel Xeon).", "r²SCAN+rVV10 elastic constants in VASP, 6 runs (118 to 120 atoms): 579 to 1,251 s each on 16 vCPUs (AMD EPYC, Intel Xeon).", "HSE06 levels in VASP, 4 runs (118 to 120 atoms): 62 to 80 s each on 16 vCPUs (AMD EPYC).", "r²SCAN optical spectrum in VASP, 4 runs (118 to 120 atoms): 195 to 422 s each on 16 vCPUs (AMD EPYC, Intel Xeon).", "r²SCAN response to a field in VASP (again, by damped steps, as the Born charges had missed their sum rule) (120 atoms): 2,111 s on 16 vCPUs (Intel Xeon)."]}